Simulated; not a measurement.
{"formula": "Ti2VO6", "space_group": "Pnnm", "property": "Raman spectrum", "method": {"name": "harmonic modes at Γ, from force constants by displacements in r²SCAN+U", "program": "The DFT code, with our own scripts for the modes and their symmetries", "known_error": "In our tests on 11 magnets with a gap, ten of them with a U, half of 62 measured Raman lines were met within 1.2%, and nine in ten within 3.8%."}, "notes": ["Only a few kinds of bond are examined in naming a mode's motion, so it may also stretch others.", "Scattering by magnons is left out.", "The remaining notes are on the crystal's structure and ground state.", "r²SCAN+U can choose the wrong magnetic order, or give one to a crystal that really has none.", "A U can give moments to a compound with one d electron that really has none, as it does the metal SrVO₃, and VO₂, whose ions really pair."], "structure": {"cell": {"a": 4.665, "b": 4.969, "c": 8.412}, "sites": [["Ti", "4e", 0, 0, 0.1932], ["V", "2c", 0, 0.5, 0], ["O", "4g", 0.1867, 0.18, 0], ["O", "8h", 0.2337, 0.6668, 0.1712]], "relaxed_in": "r²SCAN+U (U = 1.4 eV on Ti and 1 eV on V)", "starting_structure": "a calculated one from the Alexandria database"}, "values": {"lines_allowed_by_symmetry": 24, "strongest_line_cm-1": null, "strongest_line_percent_of_area": null, "strongest_line_efficiency_1e-9_per_cm_per_sr": null, "total_efficiency_1e-9_per_cm_per_sr": null, "lines": [{"frequency_cm-1": 110, "symmetry": "B3g", "kinetic_energy_and_motion": "Ti 86%"}, {"frequency_cm-1": 149, "symmetry": "B2g", "kinetic_energy_and_motion": "Ti 90%"}, {"frequency_cm-1": 170, "symmetry": "B3g", "kinetic_energy_and_motion": "O 87%; stretches Ti–O"}, {"frequency_cm-1": 269, "symmetry": "B2g", "kinetic_energy_and_motion": "O 82%, Ti 18%"}, {"frequency_cm-1": 279, "symmetry": "B1g", "kinetic_energy_and_motion": "Ti 55%, O 45%"}, {"frequency_cm-1": 298, "symmetry": "Ag", "kinetic_energy_and_motion": "O 60%, Ti 40%"}, {"frequency_cm-1": 330, "symmetry": "B2g", "kinetic_energy_and_motion": "O 82%, Ti 18%"}, {"frequency_cm-1": 334, "symmetry": "Ag", "kinetic_energy_and_motion": "Ti 57%, O 43%"}, {"frequency_cm-1": 343, "symmetry": "B3g", "kinetic_energy_and_motion": "Ti 51%, O 49%; stretches Ti–O"}, {"frequency_cm-1": 352, "symmetry": "B2g", "kinetic_energy_and_motion": "Ti 53%, O 47%; stretches Ti–O"}, {"frequency_cm-1": 375, "symmetry": "B3g", "kinetic_energy_and_motion": "O 61%, Ti 39%; stretches Ti–O"}, {"frequency_cm-1": 412, "symmetry": "B1g", "kinetic_energy_and_motion": "O 88%"}, {"frequency_cm-1": 435, "symmetry": "Ag", "kinetic_energy_and_motion": "O 100%; stretches Ti–O"}, {"frequency_cm-1": 436, "symmetry": "B2g", "kinetic_energy_and_motion": "O 85%; stretches Ti–O"}, {"frequency_cm-1": 460, "symmetry": "B1g", "kinetic_energy_and_motion": "O 97%"}, {"frequency_cm-1": 475, "symmetry": "B3g", "kinetic_energy_and_motion": "O 100%; stretches Ti–O"}, {"frequency_cm-1": 506, "symmetry": "Ag", "kinetic_energy_and_motion": "O 97%"}, {"frequency_cm-1": 558, "symmetry": "Ag", "kinetic_energy_and_motion": "O 100%; stretches Ti–O"}, {"frequency_cm-1": 561, "symmetry": "B3g", "kinetic_energy_and_motion": "O 88%; stretches Ti–O"}, {"frequency_cm-1": 576, "symmetry": "B1g", "kinetic_energy_and_motion": "O 81%, Ti 19%"}, {"frequency_cm-1": 582, "symmetry": "B2g", "kinetic_energy_and_motion": "O 94%; stretches Ti–O"}, {"frequency_cm-1": 704, "symmetry": "B1g", "kinetic_energy_and_motion": "O 100%; stretches V–O"}, {"frequency_cm-1": 730, "symmetry": "Ag", "kinetic_energy_and_motion": "O 99%; stretches V–O"}, {"frequency_cm-1": 822, "symmetry": "B1g", "kinetic_energy_and_motion": "O 89%; stretches Ti–O"}], "optical_modes_by_where_symmetry_allows_them": {"Raman": "6Ag + 6B1g + 6B2g + 6B3g", "infrared": "5B1u + 8B2u + 8B3u", "neither Raman nor infrared": "6Au"}}, "ground_state": {"method": "r²SCAN+U", "program": "dft", "energy_above_hull_meV_per_atom": 50, "magnetic_order": "antiferromagnetic"}, "notes_on_the_results": {"notes": ["The lines' areas aren't calculated. The DFT code gives a magnet's only in a GGA, and in PBEsol without a U this one has no gap, or almost none.", "A separate calculation of its harmonic spectrum, by frozen waves, found no imaginary mode at its own wavevectors.", "The remaining notes are on the crystal's structure and ground state.", "Another structure of this formula, one from Alexandria in space group P4_2/mnm, lies 29 meV per atom below the crystal."]}, "run_times": {"this_property": ["r²SCAN+U finite-difference Γ-point phonons with their ground state (18 atoms, 120 k-points, spin-polarised): 16 min on 16 vCPUs (AMD EPYC).", "PBEsol single point (18 atoms, 48 k-points, spin-polarised): 11 s on 4 vCPUs (Intel Xeon).", "Together these used 4.3 vCPU-hours."]}}